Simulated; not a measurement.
{"material": "amorphous SiO₂/largely crystalline HfO₂ with an oxide layer of 50% P and 50% Zr", "family": "dipole layers between amorphous silica and largely crystalline hafnia", "design": {"dopant": "Zr", "codopant": "P", "share": 50}, "added_cations_1e14_per_cm2": {"P": 3.63, "Zr": 3.63}, "method": "Learned potentials made this structure. NEP89 quenched the two films, and PET-MAD relaxed them, and then, with every mass set to 25 u, melted the middle of the stack at 5000 K, held it at 3200 K for 4.5 ps, cooled it to 1400 K in 9 ps and then to 100 K, and relaxed it. r²SCAN at 500 eV (PAW, Γ point, dipole correction) then relaxed it for up to 12 steps, towards 0.12 eV/Å. Atoms tagged 0 stayed where the potentials put them, and those tagged 2 moved as one body. The undoped stacks' and crystalline oxides' values were calculated beforehand in the DFT code, with the same PAW files. A threshold shift is the vacuum step of a blank, which is the same stack with a layer of HfO₂, less this stack's. In trials with P alone, no chain of bonds joined the silica to the hafnia in 3 of 16 cells. The shift of such a cell is that of two separate faces with the oxide between them, and not of a bonded gate stack.", "check_against_measurements": "This method missed its check: for six elements, differences between mean shifts were 0.32 V off, where 0.25 was allowed and predicting no change gives 0.44. That supports a large change's direction, and not its size. The other quantities are unchecked. No measured shift was compared for P. No measured shift was compared for Zr.", "limits": "There is no silicon channel, gate metal or fixed charge, and the layer was put at the interface by hand. The potentials have no explicit long-range electrostatics. PET-MAD's energies favour large dipoles more than r²SCAN's do, so it probably exaggerates differences between layers. The slab's free faces can set its gap. The melt's height is fixed by an assumed volume for each oxide, which the added thickness mostly repeats.", "note": "This is one small glass. Its step scatters from glass to glass by 0.6 to 1.2 V, depending on the layer, so only the mean of many is a prediction. A state's shares are as the DFT code divides it among the atoms, and another division would give other shares.", "zero_of_the_shifts": "The blank only adds HfO₂ to HfO₂, which should shift nothing, yet its vacuum step lies 0.26 ± 0.05 V from that of the stack with no layer, for an unknown cause. So the zero of these shifts is unsure by about that much, and those from the blank were mostly more negative than the measured ones.", "threshold_shift_of_all_cells_V": {"mean": -0.347, "standard_error": 0.082, "cells": 127, "mean_from_the_stack_with_no_layer": -0.082}, "r2SCAN": {"vacuum_step_hafnia_less_silica_eV": -1.109, "slab_gap_eV": 3.572, "highest_filled_state_shares": {"O": 0.95, "Si": 0.0, "Hf": 0.05, "Zr": 0.0, "P": 0.0}, "lowest_empty_state_shares": {"O": 0.4, "Si": 0.01, "Hf": 0.31, "Zr": 0.27, "P": 0.01}, "threshold_shift_V": -0.89, "largest_force_left_eV_per_angstrom": 1.793, "dopants": {"P": {"effective_coordination_number": 3.93, "oxygen_bond_angstrom": 1.539, "share_of_its_oxygens_on_Si": 0.07, "share_of_its_oxygens_on_Hf": 0.6}, "Zr": {"effective_coordination_number": 4.67, "oxygen_bond_angstrom": 2.037, "share_of_its_oxygens_on_Si": 0.16, "share_of_its_oxygens_on_Hf": 0.63}}, "Si_O_Si_bridges": 44, "oxygens_on_one_Si": 8, "O_O_bonds": 0}, "HSE06_on_that_structure": {"vacuum_step_hafnia_less_silica_eV": -1.182, "slab_gap_eV": 4.636}, "structure_from_the_learned_potentials": {"cell_angstrom": [10.5, 10.5, 30.0], "elements": "O O O O Si O O Si O O O Si O O Si O O Si O O O O O O O O O O Si O Si O Si O O Si O Si O O O O Si O Si O O Si O O Si Si Si O O Si O O O O O Si Si O Si Si O Si Si Si O O O O O O O O O O O Hf Hf O Hf Hf O O O O O O O O O O O O O Hf O Hf O Hf O O O Hf O O O O Hf O O O O O Hf O Hf O Hf Hf Hf Hf Hf Hf Hf Hf O O O Hf Hf O O Hf O O O Hf O Hf O Zr O O P O O O O P O Zr P O O O O O Zr P Zr O O O O O", "tags": "10111101010011110011001101001001100010001001010101010111000000010100100111211111222121211122212122222212121112221111221211211111212212222222111211111111111111111111111111", "positions_angstrom": [[10.106, 2.252, 12.219], [8.316, 8.392, 5.62], [3.346, 3.671, 11.132], [1.105, 9.476, 13.703], [1.034, 2.425, 13.016], [8.492, 2.226, 14.612], [6.318, 6.711, 5.441], [2.853, 2.184, 10.888], [1.421, 1.264, 5.695], [6.204, 0.066, 10.797], [6.534, 1.057, 6.12], [5.37, 5.598, 6.133], [3.989, 9.369, 10.3], [4.357, 5.616, 9.99], [8.776, 7.482, 11.06], [1.346, 3.929, 13.354], [9.181, 1.003, 5.761], [1.27, 0.757, 8.992], [8.419, 4.354, 12.448], [7.63, 2.078, 11.439], [0.269, 9.429, 5.896], [5.67, 9.144, 5.928], [7.556, 6.839, 11.929], [2.922, 7.472, 9.0], [2.613, 5.385, 7.736], [5.867, 4.718, 11.79], [7.86, 4.992, 8.297], [8.038, 2.604, 7.478], [4.286, 4.946, 11.467], [3.978, 0.631, 5.896], [2.709, 4.539, 6.352], [9.334, 6.258, 10.148], [2.565, 8.639, 10.066], [3.137, 3.019, 6.649], [5.168, 0.045, 8.193], [8.206, 8.943, 8.52], [1.419, 9.777, 9.664], [0.126, 0.5, 6.278], [1.202, 4.577, 5.759], [2.591, 0.856, 8.065], [1.473, 2.008, 9.997], [9.595, 8.329, 7.941], [6.825, 8.054, 6.202], [3.603, 5.651, 12.746], [2.78, 1.459, 6.564], [4.11, 1.441, 10.244], [8.992, 4.563, 5.958], [7.127, 5.402, 12.554], [10.44, 6.802, 5.967], [2.299, 1.648, 12.329], [10.389, 5.257, 6.44], [0.898, 8.191, 12.685], [3.793, 6.082, 8.576], [9.919, 8.143, 12.003], [9.34, 3.631, 10.08], [6.96, 0.738, 12.069], [3.939, 5.173, 5.464], [8.042, 10.459, 7.954], [7.034, 8.044, 7.831], [0.086, 0.824, 7.891], [4.993, 6.322, 7.533], [9.786, 8.22, 6.326], [7.77, 4.099, 6.947], [8.223, 8.694, 10.11], [9.235, 4.966, 9.166], [4.9, 0.093, 9.813], [6.305, 4.276, 6.289], [5.329, 0.082, 6.57], [8.873, 3.09, 11.529], [7.97, 1.132, 6.842], [10.423, 5.112, 8.075], [2.017, 8.113, 11.502], [4.514, 7.735, 17.405], [9.846, 3.355, 20.907], [5.722, 6.991, 24.505], [9.492, 5.229, 15.692], [4.052, 3.412, 20.924], [7.082, 3.156, 20.711], [1.725, 6.458, 20.341], [5.078, 5.538, 16.41], [8.485, 1.74, 22.743], [1.765, 8.736, 24.131], [4.351, 10.488, 23.032], [6.883, 0.433, 20.078], [9.598, 3.49, 23.032], [6.721, 5.439, 20.54], [5.763, 5.234, 22.549], [3.562, 3.005, 17.23], [1.009, 1.409, 19.102], [7.111, 7.367, 20.598], [8.164, 6.986, 24.557], [2.912, 10.487, 24.556], [3.236, 5.238, 22.744], [7.346, 3.899, 16.977], [0.471, 6.989, 24.503], [5.778, 2.008, 18.377], [5.722, 3.487, 24.507], [0.514, 8.736, 22.546], [2.913, 3.487, 24.559], [1.764, 5.237, 24.131], [8.164, 10.487, 24.555], [7.017, 8.736, 24.132], [3.956, 0.67, 20.716], [1.765, 1.735, 24.131], [5.397, 4.814, 19.125], [0.513, 5.238, 22.545], [10.386, 9.058, 18.992], [3.409, 5.28, 20.028], [3.048, 6.689, 15.646], [3.235, 1.739, 22.743], [8.487, 8.737, 22.742], [8.484, 5.238, 22.741], [8.388, 8.746, 20.169], [1.642, 10.238, 21.059], [1.019, 6.863, 13.588], [9.281, 0.028, 20.961], [8.163, 3.489, 24.559], [5.763, 1.729, 22.549], [2.215, 5.515, 14.173], [0.512, 1.728, 22.547], [5.429, 3.754, 17.389], [4.476, 6.608, 20.937], [7.015, 1.736, 24.133], [1.178, 8.42, 20.411], [2.182, 0.113, 15.098], [10.433, 5.232, 20.058], [2.093, 1.517, 20.825], [8.588, 1.856, 20.323], [4.35, 3.488, 23.035], [5.474, 1.912, 20.362], [2.913, 6.987, 24.557], [5.763, 8.735, 22.549], [2.709, 8.77, 18.903], [9.601, 10.488, 23.03], [7.016, 5.237, 24.133], [3.235, 8.737, 22.742], [0.472, 3.489, 24.501], [4.35, 6.989, 23.032], [5.723, 10.488, 24.505], [0.472, 10.488, 24.503], [1.421, 0.982, 16.723], [10.312, 0.178, 17.828], [9.852, 7.286, 20.816], [9.601, 6.988, 23.03], [1.721, 3.885, 19.575], [9.355, 0.576, 14.256], [1.392, 4.634, 16.108], [0.066, 5.763, 17.995], [5.49, 1.35, 14.792], [7.759, 9.106, 18.314], [3.988, 0.931, 14.82], [8.086, 10.38, 12.836], [6.885, 5.439, 14.13], [3.656, 9.033, 17.767], [5.674, 2.818, 15.177], [7.866, 4.044, 15.171], [3.907, 6.378, 16.854], [8.495, 5.254, 19.733], [10.222, 3.409, 17.328], [8.702, 1.253, 18.365], [0.775, 1.498, 14.321], [5.865, 1.149, 13.272], [6.74, 0.21, 17.896], [10.488, 4.835, 16.78], [1.729, 2.876, 17.742], [9.61, 10.22, 15.997], [2.888, 9.313, 16.457], [4.744, 10.045, 18.03], [3.145, 5.781, 18.023], [6.316, 0.456, 15.734]]}, "structure_after_r2SCAN": {"cell_angstrom": [10.5, 10.5, 30.0], "elements": "O O O O Si O O Si O O O Si O O Si O O Si O O O O O O O O O O Si O Si O Si O O Si O Si O O O O Si O Si O O Si O O Si Si Si O O Si O O O O O Si Si O Si Si O Si Si Si O O O O O O O O O O O Hf Hf O Hf Hf O O O O O O O O O O O O O Hf O Hf O Hf O O O Hf O O O O Hf O O O O O Hf O Hf O Hf Hf Hf Hf Hf Hf Hf Hf O O O Hf Hf O O Hf O O O Hf O Hf O Zr O O P O O O O P O Zr P O O O O O Zr P Zr O O O O O", "tags": "10111101010011110011001101001001100010001001010101010111000000010100100111211111222121211122212122222212121112221111221211211111212212222222111211111111111111111111111111", "positions_angstrom": [[10.049, 2.199, 12.165], [8.316, 8.392, 5.62], [3.346, 3.581, 11.214], [1.238, 9.008, 13.731], [0.982, 2.128, 12.958], [8.299, 2.244, 14.561], [6.318, 6.711, 5.441], [2.842, 2.119, 10.877], [1.421, 1.264, 5.695], [6.231, 0.005, 10.645], [6.534, 1.057, 6.12], [5.37, 5.598, 6.133], [3.949, 9.36, 10.319], [4.254, 5.569, 10.003], [8.744, 7.457, 11.05], [1.432, 3.57, 13.394], [9.181, 1.003, 5.761], [1.27, 0.757, 8.992], [8.387, 4.326, 12.408], [7.577, 2.073, 11.354], [0.269, 9.429, 5.896], [5.67, 9.144, 5.928], [7.512, 6.814, 11.893], [2.964, 7.506, 8.92], [2.613, 5.385, 7.736], [5.864, 4.668, 11.702], [7.86, 4.992, 8.297], [8.038, 2.604, 7.478], [4.269, 4.88, 11.47], [3.978, 0.631, 5.896], [2.709, 4.539, 6.352], [9.332, 6.25, 10.143], [2.544, 8.614, 10.022], [3.137, 3.019, 6.649], [5.168, 0.045, 8.193], [8.206, 8.943, 8.52], [1.414, 9.775, 9.655], [0.126, 0.5, 6.278], [1.202, 4.577, 5.759], [2.591, 0.856, 8.065], [1.475, 2.035, 9.954], [9.595, 8.329, 7.941], [6.825, 8.054, 6.202], [3.623, 5.58, 12.762], [2.78, 1.459, 6.564], [4.115, 1.424, 10.212], [8.992, 4.563, 5.958], [7.092, 5.367, 12.496], [10.44, 6.802, 5.967], [2.244, 1.415, 12.213], [10.389, 5.257, 6.44], [0.895, 7.886, 12.592], [3.793, 6.082, 8.576], [9.893, 8.075, 12.008], [9.328, 3.619, 10.056], [6.922, 0.701, 11.922], [3.939, 5.173, 5.464], [8.042, 10.459, 7.954], [7.034, 8.044, 7.831], [0.086, 0.824, 7.891], [4.993, 6.322, 7.533], [9.786, 8.22, 6.326], [7.77, 4.099, 6.947], [8.222, 8.68, 10.104], [9.235, 4.966, 9.166], [4.866, 0.061, 9.785], [6.305, 4.276, 6.289], [5.329, 0.082, 6.57], [8.84, 3.062, 11.489], [7.97, 1.132, 6.842], [10.423, 5.112, 8.075], [1.967, 7.955, 11.373], [4.356, 7.174, 17.052], [9.572, 2.872, 20.613], [5.51, 6.459, 24.159], [9.503, 5.324, 15.537], [3.749, 2.916, 20.622], [6.795, 2.764, 20.405], [1.556, 5.961, 20.219], [3.986, 4.951, 15.769], [8.273, 1.207, 22.396], [1.553, 8.204, 23.785], [4.139, 9.955, 22.686], [6.62, 0.143, 19.665], [9.386, 2.957, 22.686], [6.482, 4.969, 20.144], [5.551, 4.702, 22.203], [3.145, 2.418, 17.263], [0.582, 0.916, 18.889], [6.86, 6.923, 20.109], [7.952, 6.453, 24.211], [2.7, 9.955, 24.21], [3.024, 4.706, 22.397], [6.844, 4.192, 16.699], [0.259, 6.457, 24.157], [5.681, 1.656, 17.813], [5.51, 2.955, 24.16], [0.302, 8.203, 22.2], [2.7, 2.955, 24.213], [1.552, 4.705, 23.785], [7.951, 9.954, 24.209], [6.805, 8.204, 23.786], [3.695, 0.353, 20.108], [1.553, 1.203, 23.785], [5.055, 4.271, 18.779], [0.301, 4.706, 22.199], [10.41, 8.474, 18.787], [3.144, 4.77, 19.812], [2.325, 6.647, 15.646], [3.023, 1.206, 22.396], [8.275, 8.204, 22.396], [8.272, 4.706, 22.395], [8.328, 8.142, 19.883], [1.542, 9.762, 20.822], [0.993, 6.444, 13.27], [9.026, -0.499, 20.591], [7.951, 2.956, 24.213], [5.551, 1.197, 22.203], [2.192, 5.227, 14.109], [0.3, 1.196, 22.201], [4.996, 3.359, 16.93], [4.31, 6.09, 20.602], [6.803, 1.203, 23.787], [1.169, 7.93, 20.162], [2.098, -0.276, 15.011], [10.204, 4.749, 19.837], [1.86, 1.071, 20.484], [8.292, 1.389, 20.098], [4.138, 2.956, 22.689], [5.203, 1.584, 19.811], [2.7, 6.454, 24.21], [5.551, 8.203, 22.203], [2.824, 8.271, 18.762], [9.389, 9.956, 22.684], [6.803, 4.705, 23.787], [3.023, 8.205, 22.396], [0.26, 2.957, 24.155], [4.138, 6.457, 22.686], [5.51, 9.956, 24.159], [0.259, 9.955, 24.157], [0.954, 0.381, 16.529], [9.912, -0.417, 17.699], [9.674, 6.724, 20.558], [9.389, 6.456, 22.684], [1.392, 3.368, 19.297], [9.11, 0.543, 14.268], [1.28, 4.246, 15.984], [0.014, 5.502, 17.874], [5.276, 1.111, 14.512], [8.052, 8.953, 18.024], [3.817, 0.588, 14.494], [8.024, 10.361, 12.724], [6.788, 5.395, 14.062], [3.775, 8.572, 17.637], [5.303, 2.555, 15.004], [7.876, 4.124, 15.13], [3.294, 6.064, 16.63], [8.283, 4.796, 19.38], [9.842, 3.262, 16.969], [8.505, 1.049, 18.11], [0.641, 1.111, 14.165], [5.716, 1.056, 13.011], [6.748, -0.088, 17.496], [10.41, 4.682, 16.604], [1.232, 2.35, 17.475], [8.915, 9.976, 15.895], [3.084, 9.201, 16.421], [5.062, 9.31, 17.937], [2.79, 5.464, 17.903], [6.151, 0.22, 15.398]]}, "run_times": ["melt and quench of 2 cells with the learned potential PET-MAD, 64 runs (170 atoms): 2,089 to 5,265 s each on 4 vCPUs (AMD EPYC, Intel Xeon).", "r²SCAN relaxation, 128 runs (170 atoms): 126 to 1,198 s each on 16 vCPUs (AMD EPYC, Intel Xeon).", "HSE06 single point, 4 runs (170 atoms): 763 to 935 s each on 16 vCPUs (Intel Xeon)."]}